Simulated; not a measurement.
{"formula": "MnO", "space_group": "Fm-3m", "property": "sound speeds, the Debye temperature, and rough estimates of the thermal conductivity", "method": {"name": "Christoffel's equation for sound, starting from the crystal as relaxed in revPBE", "program": "dft", "run_in": "revPBE", "by_quantity": ["Debye temperature, longitudinal speed of sound, transverse speed of sound: revPBE, from the elastic constants"], "in_general": "The elastic constants, from strained cells in the ground state's own method, give the speeds and the Debye temperature. Cahill's model gives the conductivity of a glass, and Slack's formula a rough one for the crystal, with no scattering calculated and the anharmonicity guessed from Poisson's ratio. In our test on 51 measured crystals, with r²SCAN's elastic constants, Slack's was typically off by a factor of 2.6, either way. The ground state's own program gives the stresses. Our own scripts fit the elastic constants to them, and apply the published formulas."}, "values": {"longitudinal_sound_speed_of_a_polycrystal_in_km/s": 6.08, "shear_sound_speed_of_a_polycrystal_in_km/s": 2.83, "Debye_mean_of_the_sound_speeds_in_km/s": 3.15, "highest_sound_speed_in_any_direction_in_km/s": 6.46, "lowest_sound_speed_in_any_direction_in_km/s": 2.15, "acoustic_impedance_of_a_polycrystal_in_MRayl": 32.0, "Debye_temperature_from_the_elastic_constants_in_K": 419, "least_lattice_thermal_conductivity_at_300_K_by_Cahill's_model_in_W/(m_K)": 1.1, "lattice_thermal_conductivity_at_300_K_by_Slack's_formula_in_W/(m_K)": 7.3}, "structure": {"cell": {"a": 4.475}, "sites": [["Mn", "4a", 0, 0, 0], ["O", "4b", 0.5, 0.5, 0.5]], "relaxed_in": "revPBE", "starting_structure": "a measured one from the Crystallography Open Database"}, "notes_on_the_results": {"notes": ["Sound, from the elastic constants by the DFT code's revPBE: in a polycrystal 6.08 km/s lengthwise and 2.83 in shear, from a bulk modulus of 138 GPa, a shear modulus of 42.1 GPa and a density of 5.26 g/cm³. Its acoustic impedance is 32.0 MRayl.", "The three waves' speeds in km/s are 5.70, 3.40 and 3.40 along a. Over all directions they range from 2.15 to 6.46.", "Debye temperature: 419 K, from a mean speed of 3.15 km/s, which is over the single crystal's directions and weights the slowest waves most.", "Cahill's model gives 1.10 W/(m K) at 300 K for the conductivity that its lattice would have as a glass, which is roughly the least that it could have.", "Slack's formula gives 7.3 W/(m K) at 300 K, for 2 atoms in the primitive cell and a Grüneisen parameter of 2.23, which is only guessed from Poisson's ratio, 0.36. No scattering of phonons was calculated."]}, "run_times": {"this_calculation": ["revPBE relaxation in a fixed cell for the elastic constants, 4 runs (4 atoms, 1,323 k-points, spin-polarised, 1 step): 3 to 4 s each on 16 vCPUs, summing to 13 s.", "revPBE relaxation in a fixed cell for the elastic constants (4 atoms, 1,323 k-points, spin-polarised, 1 step): 3 s on 4 vCPUs (Intel Xeon).", "Together these used 3.7 vCPU-minutes."]}}